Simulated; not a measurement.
{"formula": "Cu2(AsO4)Cl", "space_group": "P2_1/m", "property": "lattice thermal conductivity", "of": {"temperature_K": 300}, "method": {"name": "the phonons' Boltzmann equation with three-phonon, four-phonon and isotope scattering but none by spins, and wave-like tunnelling between branches, on forces from r²SCAN", "program": "The DFT code, phono3py 4.13 and FourPhonon 1.3, with our own scripts for the force constants", "known_error": "In our test of r²SCAN near 300 K on 44 crystals that are bonded in three dimensions, it lay typically 13% above single crystals' measured values and 50% above polycrystals', and one in ten was off by a factor of 2. None of those was a metal or a magnet, or held hydrogen."}, "notes": ["The crystal is taken as perfectly ordered, and any mixing of its elements on one kind of site, as in a solid solution, would usually lower the conductivity, and greatly if their masses differ widely.", "The conductivity is a mean over directions, for the perfect lattice as it is at 0 K, whether or not that survives to this temperature.", "The force constants were fitted to the forces in 46 randomly displaced supercells, with Born charges found by perturbation theory with PBEsol+U, on the crystal as relaxed in that, with a U of 7 eV on Cu.", "The forces are those of the antiferromagnetic state that was calculated, at 0 K. Heat that the spins carry is left out, and so is their scattering of phonons. That scattering would lower the lattice's part, above all where the spins are disordered. In our test at 300 K, MnF₂, MnO and MnTe, and NiO and Fe₂O₃ with a U, came out at 0.7 to 1.4 times their measured conductivities, but Cr₂O₃ at 3.4 times.", "The strongest bonds set the cubic forces' share, which says little of a loosely held atom.", "The carriers' medians are weighted by the heat that each mode carries, and that of the free path needn't be the product of the other two. These medians follow whichever modes still carry the heat, so more scattering can raise them.", "The carriers' speed along a direction is only its part that way, and the figures that name no direction are of the mean.", "Branches are counted from the lowest at each wavevector.", "The phonons' mesh has 441 wavevectors, and a listed mode's share of the heat is that of all its equivalent wavevectors together. The modes nearest Γ also stand for the longer waves that the mesh misses, so their shares, and those of the lowest frequencies, depend on the mesh. The four-phonon rates are sampled at random, so the lifetime and share of a mode that is scattered mostly that way can be far off.", "Tunnelling between branches is in the conductivity, and is left out of the shares of the heat and of the medians.", "An element's sites are numbered in the order in which the structure lists them.", "The heat capacity and the diffusivity too are the vibrations' alone.", "Wavevectors q are in the reciprocal axes of the conventional cell.", "The remaining notes are on the crystal's structure and ground state.", "r²SCAN can choose the wrong magnetic order, or give one to a crystal that really has none."], "caution": "The crystal's structure or ground state is in some doubt; see the notes after the results.", "values": {"conductivity_W_per_m_K": 3.1, "conductivity_by_axis_W_per_m_K": {"a": 2.1, "b": 3.1, "c": 4.1}, "principal_conductivities_W_per_m_K": [1.9, 3.1, 4.4], "isotopically_pure_conductivity_W_per_m_K": 3.1, "conductivity_in_100_nm_grains_W_per_m_K": 2.4, "conductivity_by_axis_within_one_100_nm_grain_W_per_m_K": {"a": 1.6, "b": 2.4, "c": 3.0}, "frequency_below_which_heat_is_carried_in_100_nm_grains_cm-1": {"50%": 66, "90%": 202}, "percent_of_heat_by_the_lowest_three_branches_in_100_nm_grains": 57, "lattice_thermal_diffusivity_mm2_per_s": 1.3, "isochoric_heat_capacity_MJ_per_m3_K": 2.32, "heat_carriers": {"median_free_path_nm": 20, "median_speed_km_per_s": 2.5, "median_lifetime_ps": 7.4, "percent_of_heat_capacity_that_carries_half_the_heat": 0.91}, "heat_carriers_along_the_best_direction": {"median_speed_km_per_s": 2.4, "median_lifetime_ps": 8.5, "percent_of_heat_capacity_that_carries_half_the_heat": 0.56}, "heat_carriers_along_the_worst_direction": {"median_speed_km_per_s": 1.5, "median_lifetime_ps": 7.0, "percent_of_heat_capacity_that_carries_half_the_heat": 0.6}, "frequency_below_which_heat_is_carried_cm-1": {"50%": 53, "90%": 177}, "percent_of_heat_by_frequency_cm-1": {"0 to 50": 47, "50 to 100": 27, "100 to 150": 11, "150 to 200": 8, "200 to 250": 2, "250 to 300": 1, "over 300": 4}, "percent_of_heat_by_branch": {"1": 23, "2": 26, "3": 19, "4": 4, "5": 2, "6": 2, "7 to 48": 25}, "modes_that_carry_the_most_heat": [{"branch": 1, "at": "q = (0, 0, 1/7)", "equivalent_wavevectors": 2, "frequency_cm-1": 20, "speed_km_per_s": 2.8, "lifetime_ps": 100, "percent_of_heat": 4.7}, {"branch": 2, "at": "q = (0, 1/7, 0)", "equivalent_wavevectors": 2, "frequency_cm-1": 23, "speed_km_per_s": 3.2, "lifetime_ps": 57, "percent_of_heat": 3.1}, {"branch": 3, "at": "q = (0, 0, 1/7)", "equivalent_wavevectors": 2, "frequency_cm-1": 47, "speed_km_per_s": 5.6, "lifetime_ps": 16, "percent_of_heat": 2.9}, {"branch": 2, "at": "q = (0, 0, 1/7)", "equivalent_wavevectors": 2, "frequency_cm-1": 20, "speed_km_per_s": 2.6, "lifetime_ps": 71, "percent_of_heat": 2.9}, {"branch": 3, "at": "q = (0, 1/7, 1/7)", "equivalent_wavevectors": 4, "frequency_cm-1": 56, "speed_km_per_s": 4.8, "lifetime_ps": 12, "percent_of_heat": 2.6}, {"branch": 1, "at": "q = (1/9, 0, 0)", "equivalent_wavevectors": 2, "frequency_cm-1": 18, "speed_km_per_s": 2.5, "lifetime_ps": 67, "percent_of_heat": 2.2}, {"branch": 2, "at": "q = (1/9, 1/7, 0)", "equivalent_wavevectors": 4, "frequency_cm-1": 27, "speed_km_per_s": 2.7, "lifetime_ps": 29, "percent_of_heat": 2.0}, {"branch": 3, "at": "q = (0, 1/7, 0)", "equivalent_wavevectors": 2, "frequency_cm-1": 37, "speed_km_per_s": 5.0, "lifetime_ps": 13, "percent_of_heat": 1.8}], "heat_capacity_weighted_anharmonic_linewidth_percent_of_frequency": 3.4, "cubic_forces_at_classical_thermal_displacements_percent_of_harmonic": 18, "four_phonon_percent_of_heat_carrying_phonons_scattering": 15, "tunnelling_percent_of_conductivity": 12}, "structure": {"cell": {"a": 5.259, "b": 6.696, "c": 6.388, "beta": 93.31}, "sites": [["Cu", "2a", 0, 0, 0], ["Cu", "2e", 0.3846, 0.25, 0.2427], ["As", "2e", 0.5369, 0.25, 0.7577], ["O", "2e", 0.3125, 0.25, 0.941], ["O", "2e", 0.3637, 0.25, 0.5335], ["O", "4f", 0.2695, 0.5453, 0.2139], ["Cl", "2e", 0.8484, 0.25, 0.2263]], "relaxed_in": "r²SCAN", "starting_structure": "a calculated one from the Materials Project"}, "ground_state": {"method": "r²SCAN", "program": "dft", "energy_above_hull_meV_per_atom": 34, "magnetic_order": "antiferromagnetic"}, "notes_on_the_results": {"notes": ["The direction of the lowest principal value lies 18° from a.", "The conductivity would be 18% higher without four-phonon scattering, and unchanged in the relaxation-time approximation.", "Our own correction for the longest sound waves, which phono3py's mesh samples poorly, gives 14% of the conductivity.", "The grains' walls are taken to scatter every phonon. The conductivity in grains includes 0.37 W/(m K) of tunnelling, which was calculated again with the walls' scattering added to the modes' widths. The values by axis within one grain include tunnelling.", "Tunnelling isn't calculated again for the mean values without four-phonon scattering and with one isotope of each element, but is held at 0.37 W/(m K).", "By the fitted force constants, the lowest optical mode at Γ is 73 cm⁻¹, with 58% of its kinetic energy on O (32% on O3 and 26% on O1), 23% on Cu (23% on Cu2) and 19% on Cl; and the lowest mode of the waves that double the cell, at q = (0, 1/2, 0), is 50 cm⁻¹, with 52% of its kinetic energy on Cu (32% on Cu1 and 20% on Cu2), 19% on As, 17% on O and 12% on Cl. A mode can be low because its atoms are heavy, so these shares needn't show which atom is held most loosely.", "A separate calculation of its harmonic spectrum, by frozen waves, found no imaginary mode at its own wavevectors.", "The remaining notes are on the crystal's structure and ground state.", "Without a U, the gap in r²SCAN of a compound with moments on an open d shell can be several times too narrow."]}, "run_times": {"this_property": ["Drawing of randomly displaced supercells: 3 s on 4 vCPUs (Intel Xeon).", "r²SCAN single point, 50 runs (spin-polarised): from 29 s (128 atoms, 4 k-points) to 3.1 min (160 atoms, 2×2×2 k-mesh) on 16 vCPUs, summing to 64 min.", "PBEsol+U single point, 2 runs (32 atoms, 24 k-points, spin-polarised): 25 s each on 4 vCPUs (AMD EPYC).", "PBEsol+U single point (32 atoms, 96 k-points, spin-polarised): 16 s on 16 vCPUs (AMD EPYC).", "PBEsol+U search for the lowest filling of the orbitals (32 atoms, 9 k-points, spin-polarised, light settings): 37 s on 4 vCPUs (AMD EPYC).", "PBEsol+U relaxation (32 atoms, 24 k-points, spin-polarised, 6 steps): 21 s on 16 vCPUs (AMD EPYC).", "PBEsol+U single point with band energies, 3 runs (32 atoms, 96 k-points, spin-polarised): from 28 s (bands at 11 k-points) to 47 s (bands at 62 k-points) on 16 vCPUs (AMD EPYC), summing to 1.7 min.", "PBEsol+U DFPT permittivity and Born charges with their ground state (32 atoms, 60 k-points, further k-points of its own for the field's response, spin-polarised): 3.0 min on 16 vCPUs (AMD EPYC).", "phono3py and FourPhonon, phonon Boltzmann transport with three-phonon scattering and randomly sampled four-phonon processes, after a fit of force constants to given forces (16 atoms, 441 three-phonon q-points): 4.8 min on 16 vCPUs (AMD EPYC).", "Together these used 20 vCPU-hours."]}}